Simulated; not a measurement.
{"formula": "Sc6PtGa5", "space_group": "Cmmm", "property": "Bader charges", "method": {"name": "r²SCAN, with Bader's analysis of the density", "program": "our DFT code", "known_error": "In our tests on over 100 crystals, our DFT code's and VASP's mean charges of an element differed by 0.01 e in the median, and by about 0.3 e at most, in perchlorates, where our DFT code's match a calculation with all the electrons."}, "notes": ["Sites are numbered by element in the order of the structure's list, and are given only where an element's atoms differ by 0.05 e or more.", "A Bader charge is not an oxidation state: in a salt it's usually smaller, and in an alloy it also counts how the atoms share the space.", "Our own script averages the atoms' charges, and gives any maximum of the density on a bond between two like atoms of a non-metal or metalloid to those atoms.", "Electrons between the atoms, as in an electride, count as an atom's unless the density has a maximum there.", "The values leave out spin–orbit coupling."], "values": {"mean_charges_e": {"Sc": 1.46, "Pt": -2.18, "Ga": -1.31}, "charges_of_unlike_sites_e": {"Ga1": -1.3, "Ga2": -1.24, "Ga3": -1.39}, "mean_basin_volumes_Å3": {"Sc": 11.8, "Pt": 29.1, "Ga": 24.6}}, "structure": {"cell": {"a": 4.701, "b": 14.088, "c": 6.718}, "sites": [["Sc", "4k", 0, 0, 0.2491], ["Sc", "8n", 0, 0.3353, 0.2474], ["Pt", "2b", 0.5, 0, 0], ["Ga", "2c", 0.5, 0, 0.5], ["Ga", "4i", 0, 0.1661, 0], ["Ga", "4j", 0, 0.1694, 0.5]], "relaxed_in": "r²SCAN", "starting_structure": "a calculated one from the Alexandria database"}, "ground_state": {"method": "r²SCAN", "program": "our DFT code", "energy_above_hull_meV_per_atom": 62, "magnetic_order": "none"}, "run_times": {"this_property": ["Our DFT code, r²SCAN single point with Bader charges (12 atoms, 384 k-points): 50 s on 4 vCPUs (AMD EPYC)."]}}